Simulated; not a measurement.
{"formula": "NaBa3NbO6", "space_group": "R-3c", "property": "Bader charges", "method": {"name": "r²SCAN, with Bader's analysis of the density", "program": "our DFT code", "known_error": "In our tests on over 100 crystals, our DFT code's and VASP's mean charges of an element differed by 0.01 e in the median, and by about 0.3 e at most, in perchlorates, where our DFT code's match a calculation with all the electrons."}, "notes": ["A Bader charge is not an oxidation state: in a salt it's usually smaller, and in an alloy it also counts how the atoms share the space.", "Our own script averages the atoms' charges, and gives any maximum of the density on a bond between two like atoms of a non-metal or metalloid to those atoms.", "The remaining notes are on the crystal's structure and ground state.", "In a wide-gap oxide of Ti, V, Nb, Ta, Mo or W, the gap in r²SCAN is typically 0 to 15% below the measured edge of absorption, by our tests."], "structure": {"cell": {"a": 10.29, "c": 11.934}, "sites": [["Na", "6a", 0, 0, 0.25], ["Ba", "18e", 0.3525, 0, 0.25], ["Nb", "6b", 0, 0, 0], ["O", "36f", 0.0204, 0.1688, 0.4019]], "relaxed_in": "r²SCAN", "starting_structure": "a calculated one from the Materials Project"}, "values": {"mean_charges_e": {"Na": 0.86, "Ba": 1.55, "Nb": 2.78, "O": -1.38}, "mean_basin_volumes_Å3": {"Na": 8.6, "Ba": 24.1, "Nb": 8.9, "O": 15.4}}, "ground_state": {"method": "r²SCAN", "program": "our DFT code", "energy_above_hull_meV_per_atom": 0, "magnetic_order": "none"}, "run_times": {"this_property": ["Our DFT code, r²SCAN single point with Bader charges (22 atoms, 112 k-points): 27 s on 4 vCPUs (AMD EPYC)."]}}